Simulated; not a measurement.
{"material": "amorphous Si₈₁H₁₉ at 2.291 g/cm³", "family": "covalent amorphous films", "design": {"base": "Si", "second": "H", "second_percent": 19, "third": null, "third_percent": 0, "fourth": null, "fourth_percent": 0, "packing": 102}, "nominal_atomic_percent": {"H": 19.0, "Si": 81.0}, "method": "One cell of this glass, which learned potentials quenched from the melt and DFT then relaxed. One cell's values scatter about the glass's. Springs hindered gas molecules from forming while it was hot, and where there is Si they also hinder any O from bonding to C or H. The density is an input. So fast a quench leaves far more dangling bonds than a real film has, and the composition may really crystallise or unmix. VASP then calculated the cells in r²SCAN+rVV10 at one k-point, without spin. A cell counts as relaxed if no force is over 0.15 eV/Å. A learned potential proposes how the ions follow a strain or a field, and directions in which it slides are pinned. That can leave one cell's modulus a fifth too high. The moduli are Voigt's averages, an upper bound. Neighbours are counted within 0.4 Å of the sum of their covalent radii but not across four-membered rings, and their means are over the atoms other than hydrogen. The mean bond length averages each kind of bond's median, and leaves out bonds to hydrogen. The formation energy is from the elements' crystals and molecules, whose runs had their own cutoff and k-meshes, with no correction. The electrons' responses are plain r²SCAN's. ε∞ and the Born charges are from our DFT code, by perturbation theory on a 6×6×6 mesh, and the ions' part of κ from its r²SCAN+rVV10 forces at one k-point, all with the cells as VASP had relaxed them. VASP's spectrum, of independent electrons on a 2×2×2 mesh, serves only to test each cell's gap and ε∞. No index is given.", "check_against_measurements": {"summary": "Against measurements on deposited films, at their measured densities, this method's mean error, and its root-mean-square error in a change, were: Young's modulus 15% high and 31% (9 cases, and 4 with no value); index 31% high and 76% (10 cases, and 7 with no value); dielectric constant κ 4% low and 23% (13 cases, and 1 with no value). Over amorphous materials of all sorts, they were 1% high and 2% for 50 bond lengths, and 1% high and 13% for 53 coordination numbers. The index did no better than predicting no change. No formation energy or thermal conductivity was compared. Those cases had ε∞, the Born charges and the forces from VASP, so κ with our DFT code's hasn't been compared with measurements.", "properties": {"Young's modulus": {"bar": "missed, with an error in a change of 31%, against a bar of 22% and 143% for predicting no change", "least_change_taken_as_resolved": "37%"}, "dielectric constant κ": {"bar": "missed, with an error in a change of 23%, against a bar of 15% and 40% for predicting no change", "least_change_taken_as_resolved": "27%"}, "mean bond length": {"bar": "missed, with an error in a change of 2.7% among films, against a bar of 2% and 22% for predicting no change", "least_change_taken_as_resolved": "4%"}, "mean coordination number": {"bar": "missed, with an error in a change of 13% (15% among films), against a bar of 10% and 69% for predicting no change", "least_change_taken_as_resolved": "17%"}}, "failed": {"refractive index": "an error in a change of 76%, against a bar of 3.5% and 18% for predicting no change"}}, "atoms_in_the_cell": {"H": 22, "Si": 93}, "density_g_per_cm3": 2.291, "youngs_modulus_gpa": 108.381, "mean_coordination": 4.0, "mean_bond_length_angstrom": 2.333, "formation_energy_ev_per_atom": 0.252, "pressure_gpa": 3.767, "static_dielectric_constant": 15.549, "bulk_modulus_gpa": 76.544, "shear_modulus_gpa": 42.872, "electronic_dielectric_constant": 14.465, "hse06_gap_between_levels_at_gamma_ev": 1.248, "failures": [], "structure_from_the_learned_potential": {"cubic_cell_side_angstrom": 12.406, "positions_angstrom": {"H": [[6.482, 2.895, 9.424], [1.239, 11.869, 4.775], [6.566, 2.421, 5.023], [8.126, 2.749, 6.835], [2.863, 6.87, 9.445], [0.598, 10.246, 0.02], [0.328, 2.104, 4.864], [5.399, 7.029, 9.248], [4.204, 6.687, 7.104], [8.479, 4.43, 8.091], [9.593, 2.1, 0.043], [7.104, 9.513, 0.931], [6.179, 5.157, 7.949], [8.44, 2.314, 9.17], [10.841, 3.735, 5.223], [12.111, 5.133, 9.816], [6.924, 1.136, 10.352], [9.378, 0.758, 10.617], [7.923, 6.211, 11.556], [10.428, 5.545, 11.357], [0.441, 10.698, 6.959], [1.524, 6.608, 11.422]], "Si": [[9.984, 8.805, 5.935], [6.949, 11.464, 5.518], [4.761, 10.772, 9.888], [1.685, 4.824, 6.03], [10.506, 1.58, 3.515], [9.077, 5.013, 9.305], [8.488, 4.667, 3.651], [10.682, 0.115, 5.358], [1.949, 0.728, 2.002], [4.861, 0.775, 0.283], [10.698, 0.593, 11.285], [6.803, 8.811, 12.057], [7.125, 11.98, 3.259], [11.806, 2.59, 11.589], [4.969, 7.304, 12.349], [10.172, 10.463, 9.239], [1.624, 9.738, 9.741], [5.306, 6.079, 10.378], [1.043, 11.324, 8.172], [8.417, 1.685, 7.83], [4.877, 3.084, 0.538], [6.881, 0.358, 11.613], [3.032, 10.532, 11.382], [4.691, 2.939, 6.855], [1.727, 8.549, 5.143], [8.402, 5.292, 5.898], [1.64, 6.23, 2.729], [0.436, 7.311, 12.159], [1.629, 2.844, 4.846], [10.591, 0.999, 7.498], [7.255, 8.421, 8.248], [3.303, 1.429, 5.589], [3.789, 4.467, 9.894], [10.437, 11.585, 0.797], [8.891, 8.042, 11.46], [10.715, 3.905, 3.228], [4.802, 6.377, 5.757], [8.072, 7.579, 6.25], [11.105, 5.905, 0.237], [4.805, 3.893, 2.704], [11.737, 2.926, 7.874], [8.979, 10.749, 2.594], [3.444, 10.075, 4.483], [10.662, 7.898, 3.904], [2.576, 2.928, 2.747], [1.604, 2.047, 10.955], [0.193, 9.157, 3.487], [11.911, 5.915, 3.785], [3.393, 8.922, 0.653], [2.749, 6.42, 4.736], [8.753, 8.451, 2.627], [12.366, 11.402, 4.169], [0.015, 9.39, 11.344], [0.687, 7.935, 7.202], [11.586, 12.246, 9.204], [7.915, 10.629, 8.66], [4.846, 9.132, 8.181], [6.371, 8.116, 2.929], [10.937, 8.593, 8.072], [6.821, 0.046, 7.598], [9.181, 7.351, 9.242], [2.897, 4.121, 7.823], [11.756, 3.886, 1.112], [9.242, 6.949, 1.0], [2.662, 8.052, 8.556], [6.161, 8.071, 5.161], [2.642, 0.286, 12.174], [5.54, 6.16, 1.945], [9.167, 10.821, 5.045], [4.706, 0.328, 8.699], [8.263, 1.479, 2.772], [5.208, 9.967, 5.993], [12.21, 6.067, 6.103], [12.024, 0.237, 2.237], [1.588, 2.337, 8.558], [6.827, 3.028, 3.689], [11.141, 3.992, 9.818], [1.607, 4.422, 1.313], [3.353, 12.309, 3.755], [2.88, 3.783, 11.875], [8.229, 1.715, 0.505], [10.214, 9.92, 11.526], [10.599, 4.492, 6.508], [6.864, 10.662, 10.72], [2.644, 0.486, 7.596], [5.048, 2.574, 9.174], [1.393, 8.225, 1.646], [7.682, 5.366, 1.598], [6.194, 4.684, 6.525], [5.1, 11.975, 2.256], [4.659, 9.68, 2.454], [7.082, 3.66, 0.131], [7.342, 5.063, 10.776]]}}, "structure_relaxed_by_dft": {"cubic_cell_side_angstrom": 12.406, "positions_angstrom": {"H": [[6.483, 2.873, 9.444], [1.238, 11.845, 4.814], [6.559, 2.438, 5.029], [8.176, 2.747, 6.803], [2.848, 6.85, 9.435], [0.604, 10.276, 0.007], [0.336, 2.095, 4.876], [5.397, 7.005, 9.23], [4.216, 6.69, 7.105], [8.497, 4.449, 8.116], [9.6, 2.13, 0.058], [7.033, 9.556, 0.934], [6.162, 5.154, 7.973], [8.441, 2.354, 9.182], [10.83, 3.665, 5.24], [12.141, 5.162, 9.785], [6.968, 1.121, 10.352], [9.342, 0.789, 10.577], [7.858, 6.214, 11.589], [10.443, 5.517, 11.369], [0.395, 10.7, 6.992], [1.548, 6.616, 11.441]], "Si": [[9.97, 8.802, 5.927], [6.957, 11.465, 5.508], [4.767, 10.764, 9.899], [1.682, 4.82, 6.043], [10.514, 1.587, 3.523], [9.084, 5.028, 9.339], [8.509, 4.69, 3.654], [10.673, 0.111, 5.375], [1.969, 0.758, 2.001], [4.861, 0.772, 0.26], [10.663, 0.661, 11.259], [6.801, 8.814, 12.061], [7.101, 11.989, 3.234], [11.808, 2.615, 11.601], [4.969, 7.292, 12.334], [10.168, 10.47, 9.249], [1.614, 9.721, 9.737], [5.286, 6.06, 10.359], [1.035, 11.327, 8.188], [8.414, 1.708, 7.845], [4.879, 3.078, 0.531], [6.892, 0.339, 11.613], [3.031, 10.518, 11.379], [4.703, 2.917, 6.839], [1.709, 8.554, 5.123], [8.397, 5.291, 5.917], [1.644, 6.254, 2.727], [0.442, 7.309, 12.169], [1.634, 2.844, 4.855], [10.584, 0.984, 7.526], [7.267, 8.423, 8.244], [3.317, 1.418, 5.572], [3.785, 4.432, 9.88], [10.458, 11.605, 0.772], [8.891, 8.035, 11.5], [10.728, 3.914, 3.246], [4.806, 6.369, 5.755], [8.061, 7.577, 6.246], [11.125, 5.886, 0.251], [4.823, 3.899, 2.697], [11.712, 2.918, 7.907], [8.946, 10.766, 2.548], [3.447, 10.056, 4.477], [10.659, 7.908, 3.893], [2.583, 2.961, 2.753], [1.592, 2.032, 10.941], [0.169, 9.186, 3.467], [11.914, 5.939, 3.788], [3.399, 8.913, 0.641], [2.748, 6.41, 4.736], [8.771, 8.466, 2.61], [12.361, 11.414, 4.176], [0.012, 9.385, 11.348], [0.678, 7.929, 7.184], [11.593, 12.244, 9.237], [7.92, 10.641, 8.643], [4.856, 9.14, 8.188], [6.384, 8.133, 2.927], [10.92, 8.598, 8.076], [6.826, 0.058, 7.595], [9.192, 7.358, 9.274], [2.901, 4.08, 7.807], [11.776, 3.874, 1.132], [9.269, 6.922, 1.012], [2.661, 8.034, 8.545], [6.152, 8.075, 5.153], [2.638, 0.278, 12.164], [5.564, 6.164, 1.933], [9.171, 10.81, 5.015], [4.698, 0.31, 8.697], [8.265, 1.487, 2.778], [5.208, 9.98, 5.992], [12.196, 6.037, 6.105], [12.045, 0.262, 2.236], [1.572, 2.308, 8.54], [6.848, 3.051, 3.702], [11.156, 4.025, 9.843], [1.62, 4.446, 1.308], [3.341, 12.29, 3.759], [2.878, 3.768, 11.872], [8.24, 1.696, 0.506], [10.202, 9.913, 11.534], [10.581, 4.464, 6.502], [6.883, 10.65, 10.712], [2.646, 0.464, 7.575], [5.057, 2.546, 9.156], [1.396, 8.245, 1.647], [7.699, 5.351, 1.599], [6.19, 4.677, 6.545], [5.071, 11.986, 2.24], [4.666, 9.681, 2.442], [7.091, 3.644, 0.132], [7.328, 5.066, 10.786]]}}, "run_times": ["melt and quenches on learned NEPs in LAMMPS, and an anneal on PET-MAD-S 1.6, 6 runs (115 to 116 atoms): 3,124 to 3,694 s each on 4 vCPUs (AMD EPYC, Intel Xeon).", "r²SCAN response to a field in our DFT code (115 atoms): 108 s on one H100.", "r²SCAN+rVV10 force constants in our DFT code, along moves proposed by the learned potential PET-MAD-S 1.6 (115 atoms): 421 s on 8 vCPUs (Intel Xeon)."]}